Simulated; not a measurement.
{"formula": "RbBH4", "space_group": "F-43m", "property": "the elastic constants, and the bulk, shear and Young's moduli, in HSE06+D3", "method": {"name": "small strains in HSE06, starting from the crystal as relaxed in HSE06+D3", "program": "dft", "run_in": "HSE06+D3", "as_run": ["The DFT code strained the relaxed crystal in HSE06+D3. Its stresses are corrected for a coarse k-mesh by runs of r²SCAN+rVV10."], "in_general": "The crystal is relaxed in HSE06, with D3 dispersion if its ground state is in HSE06+D3 or has layers, chains or molecules, and strained slightly along each independent direction, in its magnetic order. Each cell's atoms are relaxed on a coarse k-mesh, and r²SCAN's change of stress on a fine one corrects for that, except in magnetic, correlated or nearly gapless insulators. The moduli are Hill's means at 0 K. The DFT code relaxes the crystal and each strained cell's atoms, and gives the stresses. Our own scripts combine them and fit the constants.", "caveats": ["At room temperature it is cubic, with its BH₄ ions oriented at random. This is an ordered cubic model, in which they all have the same orientation."]}, "notes": ["The DFT code strained the relaxed crystal in HSE06+D3. Its stresses are corrected for a coarse k-mesh by runs of r²SCAN+rVV10."], "caution": "Some of these results are doubtful; see the notes after them.", "values": {"bulk_modulus_in_HSE06+D3_in_GPa": 16, "shear_modulus_in_HSE06+D3_in_GPa": 9, "Young's_modulus_in_HSE06+D3_in_GPa": 23}, "structure": {"cell": {"a": 6.81}, "sites": [["Rb", "4a", 0, 0, 0], ["B", "4b", 0.5, 0.5, 0.5], ["H", "16e", 0.3962, 0.3962, 0.3962]], "relaxed_in": "HSE06+D3", "starting_structure": "a calculated one from the Materials Project"}, "notes_on_the_results": {"notes": ["Elastic constants in GPa (atoms relaxed under strains of about 1%): C₁₁ = 40.3, C₁₂ = 3.4, C₄₄ = 5.4.", "A polycrystal, by Hill's mean: bulk modulus 15.7 GPa, shear modulus 9.1 GPa, Young's modulus 22.8 GPa, Poisson's ratio 0.26. The crystal is so anisotropic that the mean is only a rough guide, since Reuss's and Voigt's bounds put the shear modulus between 7.5 and 10.6 GPa.", "Held at HSE06+D3's lattice and not its own, and with its atoms relaxed, r²SCAN+rVV10 gives a bulk modulus of 17.9 GPa and a shear modulus of 10.0 GPa."]}, "run_times": {"this_calculation": ["r²SCAN+rVV10 relaxation in a fixed cell for the elastic constants, 3 runs (6 atoms, 6×6×6 k-mesh, 3 steps): 13 to 18 s each on 4 vCPUs (Intel Xeon), summing to 44 s.", "HSE06+D3 relaxation in a fixed cell for the elastic constants, 2 runs (6 atoms, 4×4×4 k-mesh, 3 steps): 7 to 8 s each on 16 vCPUs.", "r²SCAN+rVV10 single point for the elastic constants, 4 runs (6 atoms): from 4 s (4×4×4 k-mesh) to 6 s (6×6×6 k-mesh) on 4 vCPUs (Intel Xeon), summing to 19 s.", "Together these used 8.2 vCPU-minutes."]}}